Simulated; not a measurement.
{"formula": "Ca2MgSn", "space_group": "P4/mmm", "property": "orbital make-up of the electronic states", "method": {"name": "r²SCAN, with Löwdin's projections of the states", "program": "our DFT code", "known_error": "In our tests on 61 crystals, our DFT code and VASP agreed within 0.05 eV on a centre and 1 point on a share nine times in ten, but another choice of orbitals often changes a share by 10 to 60% of itself, and typically moves a centre by 0.1 eV, or by 0.3 for an early metal's d and 0.7 for a metal's p."}, "notes": ["Our DFT code projects the states on free atoms' orbitals, made orthogonal by Löwdin's method, and our own script averages over energy, so counts and shares are approximate.", "A shell's centre is the mean energy of the middle 80% of its filled states, over all its element's atoms, and its marks are the means around their 10% and 90% points. Its count includes its share of the bonds, so a formally empty shell has one too.", "Energies are from the Fermi level, and states are counted down to −17 eV. A shell may have gaps between its marks, so its centre is a mean and needn't be a level. Weight in a distant band can pull a mark far out, and the centre too.", "Densities of states are of both spins, and are converged to about 5%, except beside narrow peaks and in dips. Those at the Fermi level are averaged over about 0.1 eV, so beside a steep edge they take in its tail.", "The rest of the states lies in shells that aren't named, such as most elements' outer s, or in no orbital, as between the atoms. Most metals' empty p shells aren't projected on, so their neighbours' counts and shares take in part of that weight.", "The empty d shell of Ca is projected on for the shares, and not for the counts.", "The d shell of Ca is wide enough to take in part of the neighbours' states, so its weight at the Fermi level can be too high.", "These states are calculated without spin–orbit coupling, which would split Sn 5p."], "values": {"filled_shells": {"Sn 5s": {"electrons_per_atom": 1.8, "centre_eV": -7.04, "lower_mark_eV": -7.7, "upper_mark_eV": -4.2}, "Sn 5p": {"electrons_per_atom": 4.2, "centre_eV": -1.69, "lower_mark_eV": -3.4, "upper_mark_eV": -0.5}}, "states_at_the_fermi_level_per_eV_per_atom": 0.3, "mean_states_per_eV_per_atom_in_ranges_from_the_fermi_level": {"−1.5 to 0 eV": 0.61, "−0.3 to 0 eV": 0.29, "0 to 0.3 eV": 0.32, "0 to 1.5 eV": 0.47}, "shares_at_the_fermi_level_percent": {"Ca 3d": 42, "Sn 5p": 38, "Sn 5s": 1, "the rest": 19}, "states_at_the_fermi_level_per_eV_per_atom_of_its_element": {"Ca 3d": 0.25, "Sn 5s": 0.008, "Sn 5p": 0.45}}, "structure": {"cell": {"a": 5.131, "c": 4.309}, "sites": [["Ca", "2e", 0, 0.5, 0.5], ["Mg", "1a", 0, 0, 0], ["Sn", "1c", 0.5, 0.5, 0]], "relaxed_in": "r²SCAN", "starting_structure": "a calculated one from the Alexandria database"}, "ground_state": {"method": "r²SCAN", "program": "our DFT code", "energy_above_hull_meV_per_atom": 109, "magnetic_order": "none"}, "notes_on_the_results": {"notes": ["Within 1.5 eV of the Fermi level the density of states, per eV and atom and averaged over about 0.1 eV, is highest (0.89) at −1.00 eV. It stays above half of that from −1.93 to −0.33 eV, which reaches beyond those 1.5 eV. Within 1.5 eV of the Fermi level it is lowest (0.26) at +0.45 eV."]}, "run_times": {"this_property": ["Our DFT code, r²SCAN single point with density of states, 2 runs (4 atoms, 392 k-points, 2,535-point k-mesh for the density of states): 19 to 20 s each on 4 vCPUs (AMD EPYC).", "Of these, the runs added for the analysis of the shells (methods run: r²SCAN) used 76 vCPU-seconds.", "Of these, the runs added for the analysis of the Fermi level (methods run: r²SCAN) used 80 vCPU-seconds.", "A calculation may also rest on runs that weren't added for it."]}}